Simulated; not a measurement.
{"formula": "Au3Sn5Sb", "space_group": "P2/m", "property": "orbital make-up of the electronic states", "method": {"name": "r²SCAN, with Löwdin's projections of the states", "program": "our DFT code", "known_error": "In our tests on 61 crystals, our DFT code and VASP agreed within 0.05 eV on a centre and 1 point on a share nine times in ten, but another choice of orbitals often changes a share by 10 to 60% of itself, and typically moves a centre by 0.1 eV, or by 0.3 for an early metal's d and 0.7 for a metal's p."}, "notes": ["Our DFT code projects the states on free atoms' orbitals, made orthogonal by Löwdin's method, and our own script averages over energy, so counts and shares are approximate.", "A shell's centre is the mean energy of the middle 80% of its filled states, over all its element's atoms, and its marks are the means around their 10% and 90% points. Its count includes its share of the bonds, so a formally empty shell has one too.", "Energies are from the Fermi level, and states are counted down to −12 eV, or −17 for Sn 5s, Sn 5p, Sb 5s and Sb 5p. A shell may have gaps between its marks, so its centre is a mean and needn't be a level. Weight in a distant band can pull a mark far out, and the centre too.", "Densities of states are of both spins, and are converged to about 5%, except beside narrow peaks and in dips. Those at the Fermi level are averaged over about 0.1 eV, so beside a steep edge they take in its tail.", "The rest of the states lies in shells that aren't named, such as most elements' outer s, or in no orbital, as between the atoms. Most metals' empty p shells aren't projected on, so their neighbours' counts and shares take in part of that weight.", "These states are calculated without spin–orbit coupling, which would split Au 5d, Sb 5p and Sn 5p.", "The remaining notes are on the crystal's structure and ground state.", "r²SCAN puts grey tin, the reference for Sn, about 0.1 eV per atom too far below white tin, the metal (against the real difference in Mehl et al., arXiv:2010.07168). So a metal's formation energy can be about 0.1 eV too high for each Sn atom, as our fit to measured intermetallics also finds, with a wide scatter. That changes its energy above the hull only where elemental Sn is a competing phase."], "values": {"filled_shells": {"Au 5d": {"electrons_per_atom": 9.5, "centre_eV": -5.38, "lower_mark_eV": -6.6, "upper_mark_eV": -4.3}, "Sn 5s": {"electrons_per_atom": 1.6, "centre_eV": -7.06, "lower_mark_eV": -9.6, "upper_mark_eV": -2.4}, "Sn 5p": {"electrons_per_atom": 2.5, "centre_eV": -2.98, "lower_mark_eV": -7.3, "upper_mark_eV": -0.5}, "Sb 5s": {"electrons_per_atom": 1.8, "centre_eV": -9.35, "lower_mark_eV": -11.1, "upper_mark_eV": -3.5}, "Sb 5p": {"electrons_per_atom": 3.4, "centre_eV": -3.1, "lower_mark_eV": -6.8, "upper_mark_eV": -0.7}}, "states_at_the_fermi_level_per_eV_per_atom": 0.32, "mean_states_per_eV_per_atom_in_ranges_from_the_fermi_level": {"−1.5 to 0 eV": 0.49, "−0.3 to 0 eV": 0.35, "0 to 0.3 eV": 0.3, "0 to 1.5 eV": 0.36}, "shares_at_the_fermi_level_percent": {"Sn 5p": 65, "Sb 5p": 12, "Sn 5s": 8, "Au 5d": 6, "Sb 5s": 1, "the rest": 8}, "states_at_the_fermi_level_per_eV_per_atom_of_its_element": {"Au 5d": 0.054, "Sn 5s": 0.047, "Sn 5p": 0.37, "Sb 5s": 0.04, "Sb 5p": 0.34}}, "structure": {"cell": {"a": 6.88, "b": 4.119, "c": 16.225, "beta": 90.61}, "sites": [["Au", "1a", 0, 0, 0], ["Au", "1h", 0.5, 0.5, 0.5], ["Au", "2m", -0.0009, 0, 0.6672], ["Au", "2n", 0.4997, 0.5, 0.8323], ["Sn", "2m", 0.3592, 0, 0.5963], ["Sn", "2m", 0.362, 0, 0.9312], ["Sn", "2m", 0.3661, 0, 0.2672], ["Sn", "2n", 0.1349, 0.5, 0.4316], ["Sn", "2n", 0.1369, 0.5, 0.0992], ["Sb", "2n", 0.1332, 0.5, 0.7655]], "relaxed_in": "r²SCAN", "starting_structure": "a calculated one from the Alexandria database"}, "ground_state": {"method": "r²SCAN", "program": "our DFT code", "energy_above_hull_meV_per_atom": 1, "magnetic_order": "none"}, "notes_on_the_results": {"notes": ["Within 1.5 eV of the Fermi level the density of states, per eV and atom and averaged over about 0.1 eV, is highest (0.59) at −1.10 eV. Within 1.5 eV of the Fermi level it is lowest (0.29) at +0.10 eV."]}, "run_times": {"this_property": ["Our DFT code, r²SCAN single point with density of states (18 atoms, 135 k-points, 640-point k-mesh for the density of states): 2.8 min on 16 vCPUs (Intel Xeon)."]}}